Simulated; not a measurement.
{"formula": "LaP", "space_group": "Fm-3m", "property": "the gap and the moments in a hybrid functional", "method": {"name": "a hybrid functional, starting from the crystal as relaxed in r²SCAN", "program": "dft", "settings": {"hybrid": "PBE0"}, "run_in": "PBE0", "as_run": ["The DFT code calculated the crystal as relaxed in r²SCAN, with no atom moved, in PBE0, which has 25% exact exchange at every range, with the rest of exchange and correlation from PBE."], "in_general": "Bands and any moments are made self-consistent in the hybrid from the ground state's magnetic order, with atoms held and without spin–orbit coupling. The less a crystal screens, the more exact exchange it needs. In our tests against 125 nonmagnetic solids' measured gaps, HSE06 was mostly nearer where PBE0 gave under 5 eV, which averaged 0.5 too wide. PBE0 was nearer above. Beyond 6.5 eV both fell short. The DFT code gives the levels and the moments, and our own scripts find the band edges among them."}, "notes": ["The DFT code calculated the crystal as relaxed in r²SCAN, with no atom moved, in PBE0, which has 25% exact exchange at every range, with the rest of exchange and correlation from PBE."], "structure": {"cell": {"a": 6.071}, "sites": [["La", "4a", 0, 0, 0], ["P", "4b", 0.5, 0.5, 0.5]], "relaxed_in": "r²SCAN", "starting_structure": "a measured one from the Crystallography Open Database"}, "values": {"band_gap_by_PBE0_in_eV": 0.71}, "notes_on_the_results": {"notes": ["Band gap (PBE0): 0.71 eV, indirect, from Γ to X. The least direct gap is 1.10 eV, at X. r²SCAN's own gap is 0.10 eV, and its least direct gap is 0.35 eV."]}, "run_times": {"this_calculation": ["PBE0 single point (2 atoms, 7×7×7 k-mesh): 8 s on 16 vCPUs (AMD EPYC).", "PBE0 single point with band energies, 2 runs (2 atoms, 7×7×7 k-mesh): 42 s (bands at 3 k-points) and 43 s (bands at 1 k-point) on 16 vCPUs (Intel Xeon).", "Together these used 25 vCPU-minutes."]}}